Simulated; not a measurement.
{"formula": "La2ZrS5", "space_group": "Pnma", "property": "relaxed structure and ground state", "method": {"name": "HSEsol", "program": "dft", "in_general": "The crystal is relaxed with density functional theory in a plane-wave PAW code, using HSEsol, a hybrid of PBEsol with a quarter of exact exchange at short range, with spin. DFT starts from a learned potential's guess (PET-MAD or PET-OMat) where that lies near the starting structure, and from the starting structure too where the guess goes far. A few collinear magnetic orders are tried wherever a moment survives, and the relaxation keeps the starting symmetry unless such an order lowers it. All this is at 0 K, for perfectly ordered crystals, without zero-point energy, spin–orbit coupling, a Hubbard U or long-range dispersion forces. Here r²SCAN relaxes each crystal first and searches its magnetic orders. HSEsol then relaxes it again on a coarser k-mesh, and its energy is corrected to the usual mesh by the change that r²SCAN shows between the two. In HSE06, where we tested it, that leaves an error of about 2 meV per atom in an insulator, and up to 20 in a metal. Where both functionals give a crystal no moments and a gap of over 0.15 eV, and r²SCAN shows that the coarser mesh displaces its structure, that is corrected in the same way.", "caveats": ["HSEsol keeps HSE06's screening length, which HSE06's authors chose partly by its agreement with 13 solids' measured band gaps, and this crystal may have been among them."]}, "structure": {"cell": {"a": 11.366, "b": 8.17, "c": 7.323}, "sites": [["La", "8d", 0.1709, 0.0018, 0.06], ["Zr", "4c", 0.0103, 0.25, 0.5727], ["S", "4c", 0.0048, 0.25, 0.9403], ["S", "4c", 0.1934, 0.25, 0.3609], ["S", "4c", 0.2916, 0.25, 0.8414], ["S", "8d", 0.0722, 0.5353, 0.6783]], "relaxed_in": "HSEsol", "starting_structure": "a measured one from the Crystallography Open Database", "before_relaxation": {"space_group": "Pnma", "cell": {"a": 11.478, "b": 8.201, "c": 7.38}, "sites": [["La", "8d", 0.1712, 0.0018, 0.0584], ["Zr", "4c", 0.01, 0.25, 0.5709], ["S", "4c", 0.0044, 0.25, 0.9423], ["S", "4c", 0.1931, 0.25, 0.3594], ["S", "4c", 0.2915, 0.25, 0.84], ["S", "8d", 0.0736, 0.5347, 0.6777]]}}, "values": {"volume_Å3_per_atom": 21.25, "density_g_per_cm3": 5.17, "formation_energy_eV_per_atom": -2.277, "band_gap_eV": 1.76, "least_direct_gap_eV": 1.76, "magnetic_order": "none"}, "measured": ["Measured at 100 K: a = 11.478 Å, b = 8.201 Å and c = 7.380 Å (Raw and Ibers, Acta Crystallographica E, 2011; COD 2232987). The relaxed volume is 2.1% smaller. In the measured cell, the relaxed fractional coordinates put every atom within 0.02 Å of its measured place."], "notes_on_the_results": {"notes": ["Relaxed La₂ZrS₅: space group Pnma, 32 atoms in the primitive cell, 21.25 Å³ per atom, 5.17 g/cm³", "Neighbours: La has 9 S at 2.87 to 3.37 Å. Zr has 7 S at 2.55 to 2.71 Å. S1 has 1 Zr at 2.69 Å and 4 La (2 at 2.87 and 2 at 2.91 Å). S2 has 1 Zr at 2.60 Å and 4 La (2 at 2.96 and 2 at 3.01 Å). S3 has 1 Zr at 2.56 Å and 4 La (2 at 2.92 and 2 at 2.94 Å). S4 has 2 Zr at 2.55 and 2.71 Å (107° apart) and 3 La (1 at 3.03, 1 at 3.06 and 1 at 3.37 Å). The shortest La–Zr distance is 3.96 Å and La–La 3.98 Å.", "Formation energy: −2.277 eV per atom, from double hcp La (space group P6_3/mmc), ω-Zr (space group P6/mmm; HSEsol puts this form 12 meV per atom lower than hcp Zr) and orthorhombic S₈ (space group Fddd).", "Magnetism: no moments.", "r²SCAN had relaxed the crystal to 22.19 Å³ per atom.", "Band gap (HSEsol): 1.76 eV, direct, at Γ. On this structure r²SCAN's gap is 1.40 eV, and direct."]}, "run_times": {"this_calculation": ["The learned potential PET-MAD, first guess at the structure, which DFT may not use (32 atoms): 15 s on 4 vCPUs (AMD EPYC).", "r²SCAN single point, 3 runs (32 atoms): from 15 s (72 k-points) to 21 s (18 k-points, spin-polarised) on 16 vCPUs (AMD EPYC), summing to 52 s.", "r²SCAN single point (32 atoms, 8 k-points): 13 s on 4 vCPUs (AMD EPYC).", "r²SCAN relaxation (32 atoms, 18 k-points, 7 steps): 17 s on 16 vCPUs (AMD EPYC).", "HSEsol relaxation (32 atoms, 8 k-points, 7 steps): 4.9 min on 32 vCPUs (AMD EPYC).", "r²SCAN single point with band energies (32 atoms, 18 k-points, bands at 60 k-points): 66 s on 16 vCPUs (Intel Xeon).", "r²SCAN single point with band energies (32 atoms, 18 k-points, bands at 5 k-points): 25 s on 4 vCPUs (AMD EPYC).", "HSEsol single point (32 atoms, 24 k-points): 2.6 min on 32 vCPUs (AMD EPYC).", "Together these used 4.6 vCPU-hours."]}}